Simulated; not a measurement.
{"formula": "TiNb3Mo4", "space_group": "Pmmm", "property": "optical response and colour of a metal", "method": {"name": "r²SCAN", "program": "dft", "known_error": "In our tests on 21 metals, its reflectance near 633 nm missed the measured one by 4 percentage points in the median, but by 19 to 28 in copper, TiN and AuAl₂, and in an earlier test by 38 in VN."}, "notes": ["The spectrum is that of independent particles, without local fields or spin–orbit coupling. The free electrons' damping isn't calculated, but taken as 0.1 eV. The transitions between bands are smeared by 0.1 eV, and their lifetimes, which would smooth peaks and dips, are left out.", "A reflectance is a flat surface's at normal incidence, and the colour is that of its mirror reflection in daylight. They and ε are means over polarisations. The film is free-standing and has that mean ε, and the sunlight is AM1.5G. The sphere is far smaller than the wavelength, and a value for a range is a mean over photon energy.", "The lowest plasmon is taken as the first energy at which ε₁ rises through zero with an ε₂ under 2, or under 5 if that zero is sharp. The strongest peak of energy loss can lie far higher. Over 8 eV ε₁ often grazes zero, so the plasmon can be many eV wide, and another zero could have counted. Its energy hasn't been tested against measurement."], "values": {"unscreened_plasma_energy_of_free_electrons_eV": 7.0, "least_unscreened_plasma_energy_over_polarisations_eV": 6.26, "polarisation_of_plasmon_and_onset": "along a", "lowest_plasmon_eV": 11.03, "interband_onset_eV": null, "reflectance_percent": {"450 nm": 56, "550 nm": 55, "633 nm": 58, "650 nm": 58}, "permittivity_at_633_nm": {"ε1": -3.5, "ε2": 20}, "interband_ε2": {"0.5 eV": 106, "0.75 eV": 49, "1 eV": 37, "1.25 eV": 28, "1.5 eV": 22, "2 eV": 20, "3 eV": 20, "5 eV": 19}, "plasmonic_quality_−ε1/ε2_at_633_nm": 0.17, "colour_CIELAB": {"L*": 79, "a*": 2, "b*": 0, "C*": 2}, "sunlight_absorbed_by_an_opaque_piece_percent": 31, "daylight_through_a_10_nm_film_percent": 21, "width_of_hyperbolic_range_eV": 0.0, "absorption_of_a_small_sphere_in_water_um2_per_um3": {"400 to 700 nm": 12, "700 to 1350 nm": 3.7}, "mean_interband_ε2_from_800_to_2500_nm": 42}, "structure": {"cell": {"a": 3.205, "b": 4.536, "c": 9.036}, "sites": [["Ti", "1a", 0, 0, 0], ["Nb", "1c", 0, 0, 0.5], ["Nb", "2r", 0, 0.5, 0.2458], ["Mo", "1f", 0.5, 0.5, 0], ["Mo", "1h", 0.5, 0.5, 0.5], ["Mo", "2s", 0.5, 0, 0.2495]], "relaxed_in": "r²SCAN", "starting_structure": "a calculated one from the Alexandria database"}, "ground_state": {"method": "r²SCAN", "program": "dft", "energy_above_hull_meV_per_atom": 27, "magnetic_order": "none"}, "notes_on_the_results": {"notes": ["The free electrons' plasma energy is 7.00 eV (7.7 along a, 6.9 along b and 6.3 along c). The plasmon is given for light polarised along a, where the crystal conducts best. That polarisation's ε₁ first rises through zero at 2.33 eV, but with an ε₂ of 21 that is too damped to count as a plasmon. The lowest zero that is sharp, or has little loss, is the plasmon at 11.03 eV.", "Up to 8 eV, the mean ε₂ of the transitions between bands has a local peak of 24 at 3.9 eV. For light polarised along a, the ε₂ of the transitions between bands is already over 1 at 0.3 eV, the lowest energy that is looked at, so no onset is given. A clear window, in which it stays under 1 just above the plasmon, is looked for only where the plasmon lies under 5 eV.", "The absorption of a small sphere of it in water has no strong, clear peak between 0.5 and 5 eV, but rises to 26 μm² per μm³ by 5 eV. The sphere's plasmon needs ε₁ near −3.5 and a small ε₂.", "From 2.64 eV to 2.82 eV, ε₁ is negative for one polarisation and positive for another, and that is the widest of several such stretches. But to count as hyperbolic it has to be larger in size than ε₂ in both, and no such range is 0.05 eV wide. Within that stretch it comes nearest at 2.72 eV, where ε is −0.39 + 23i along a, 0.56 + 22i along b and −0.55 + 23i along c."]}, "run_times": {"this_property": ["r²SCAN single point with independent-particle optics (8 atoms, 448 k-points, 224-point k-mesh for the optics, 136 bands, k·p interpolation between the k-points): 2.3 min on 4 vCPUs (AMD EPYC)."]}}